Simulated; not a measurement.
{"formula": "Y6InS4", "space_group": "Cmcm", "property": "orbital make-up of the electronic states", "method": {"name": "r²SCAN, with Löwdin's projections of the states", "program": "our DFT code", "known_error": "In our tests on 61 crystals, our DFT code and VASP agreed within 0.05 eV on a centre and 1 point on a share nine times in ten, but another choice of orbitals often changes a share by 10 to 60% of itself, and typically moves a centre by 0.1 eV, or by 0.3 for an early metal's d and 0.7 for a metal's p."}, "notes": ["Our DFT code projects the states on free atoms' orbitals, made orthogonal by Löwdin's method, and our own script averages over energy, so counts and shares are approximate.", "A shell's centre is the mean energy of the middle 80% of its filled states, over all its element's atoms, and its marks are the means around their 10% and 90% points. Its count includes its share of the bonds, so a formally empty shell has one too.", "Energies are from the Fermi level, and states are counted down to −17 eV. A shell may have gaps between its marks, so its centre is a mean and needn't be a level. Weight in a distant band can pull a mark far out, and the centre too.", "Densities of states are of both spins, and are converged to about 5%, except beside narrow peaks and in dips. Those at the Fermi level are averaged over about 0.1 eV, so beside a steep edge they take in its tail.", "The rest of the states lies in shells that aren't named, such as most elements' outer s, or in no orbital, as between the atoms. Most metals' empty p shells aren't projected on, so their neighbours' counts and shares take in part of that weight.", "The d shell of Y is wide enough to take in part of the neighbours' states, so its weight in the filled states and at the Fermi level can be too high.", "These states are calculated without spin–orbit coupling, which would split In 5p."], "values": {"filled_shells": {"Y 4d": {"electrons_per_atom": 2.1, "centre_eV": -3.02, "lower_mark_eV": null, "upper_mark_eV": -0.3}, "In 5s": {"electrons_per_atom": 1.2, "centre_eV": -5.65, "lower_mark_eV": -6.7, "upper_mark_eV": -4.6}, "In 5p": {"electrons_per_atom": 2.6, "centre_eV": -1.65, "lower_mark_eV": -3.2, "upper_mark_eV": -0.8}, "S 3p": {"electrons_per_atom": 4.6, "centre_eV": -5.42, "lower_mark_eV": -6.4, "upper_mark_eV": -4.7}}, "states_at_the_fermi_level_per_eV_per_atom": 0.44, "mean_states_per_eV_per_atom_in_ranges_from_the_fermi_level": {"−1.5 to 0 eV": 0.43, "−0.3 to 0 eV": 0.55, "0 to 0.3 eV": 0.44, "0 to 1.5 eV": 0.56}, "shares_at_the_fermi_level_percent": {"Y 4d": 82, "In 5p": 5, "S 3p": 4, "the rest": 9}, "states_at_the_fermi_level_per_eV_per_atom_of_its_element": {"Y 4d": 0.66, "In 5s": 0.016, "In 5p": 0.23, "S 3p": 0.049}}, "structure": {"cell": {"a": 3.944, "b": 13.104, "c": 20.087}, "sites": [["Y", "4a", 0, 0, 0], ["Y", "4c", 0, 0.153, 0.25], ["Y", "8f", 0, 0.2708, 0.5846], ["Y", "8f", 0, 0.4597, 0.1588], ["In", "4c", 0, 0.835, 0.25], ["S", "8f", 0, 0.0935, 0.121], ["S", "8f", 0, 0.3623, 0.0391]], "relaxed_in": "r²SCAN", "starting_structure": "a calculated one from the Alexandria database"}, "ground_state": {"method": "r²SCAN", "program": "our DFT code", "energy_above_hull_meV_per_atom": 0, "magnetic_order": "none"}, "notes_on_the_results": {"notes": ["Part of Y 4d lies far down, among the s bands, which pull its lower mark down to −9.4 eV, so that isn't given as a value.", "Within 1.5 eV of the Fermi level the density of states, per eV and atom and averaged over about 0.1 eV, is highest (0.68) at +0.40 eV. Within 1.5 eV of the Fermi level it is lowest (0.31) at −1.00 eV."]}, "run_times": {"this_property": ["Our DFT code, r²SCAN single point with density of states (22 atoms, 300 k-points, 1,156-point k-mesh for the density of states): 2.2 min on 16 vCPUs (AMD EPYC)."]}}